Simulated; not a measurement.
{"molecule": "Ge(SMe)4", "what": "The cross section and rate for the ionisation of tetrakis(methanethiolato)germane by electrons, with its polarisability, in the gas", "formula": "C4H12GeS4", "ligands": {"SMe": "methanethiolato"}, "about": "Each species is calculated as one molecule in vacuum, in its lowest form found. Molecules are chosen to fill series, and some have never been made.", "series": ["The ions of M(SMe)4, in the gas", "The ions of GeX4, in the gas", "The ions of GeH₄₋ₙ(SMe)ₙ, in the gas", "The ions of GeMe₄₋ₙ(SMe)ₙ, in the gas", "The ions of GeCl₄₋ₙ(SMe)ₙ, in the gas"], "method": {"structure": "The lowest form found of the neutral, a singlet, from starts that the learned potential OrbMol-v2 proposed. It was relaxed in ωB97X-D3(BJ), in PySCF.", "cross_section": "The binary-encounter-Bethe (BEB) model of Kim and Rudd (Phys. Rev. A 50, 3954), a formula with no fitted constant, on the binding and kinetic energies of Hartree–Fock orbitals from PySCF 2.15.1. Those are in def2-TZVP. The level with the largest share (57%) of the orbital that ωB97X-D3(BJ)'s ion lacks is moved to ωB97M-V's vertical ionisation energy, as is any that lies above that, and the others keep Hartree–Fock's energies, which are often too deep. The rates depend strongly on those levels, so they're rougher than the peak. It's the total over all the ions that a collision gives, but leaves out excitation followed by autoionisation. Orbitals of like energies are listed together. Atoms beyond Ne have that basis uncontracted, and SBKJC core potentials, after Huo and Kim (Chem. Phys. Lett. 319, 576). Ionisation from those cores is left out.", "on_G₀W₀'s_levels": "The same sum, on ωB97X-D3(BJ)'s orbitals in that basis, with their binding energies from PySCF's G₀W₀ (density-fitted, by analytic continuation), and with no level moved. Each estimates a band of the photoelectron spectrum, without spin–orbit coupling, though beyond about 20 eV a real band often breaks up into satellites. Levels that DFT puts deeper than 40 eV only keep DFT's energies, and are marked so. A level's make-up is Löwdin's, in the free atoms' orbitals.", "dipole_and_polarisability": "ωB97M-V without its VV10 term, in PySCF, with all electrons in x2c-TZVPPall and diffuse functions. The polarisability is the electronic part alone, from the dipole in small static fields."}, "checks_against_measurements": ["On 13 measured peak cross sections of main-group molecules (etchants, CO2 and halides of Si, Ga, Ge and Sn), BEB on Hartree–Fock's levels is off by a mean of 1.54 Å² (20.6%), and it misses the limits that were set beforehand (20% in values, 50% in their differences, and 85% of those with the right sign). Its mean signed error is -9.8%, and its largest is 3.71 Å². Its differences between related molecules are 38% off, and 10 of the 11 that are clearly not zero have the right sign. On those 13, BEB on G₀W₀'s levels is off by 22.7%, and misses the limits too. On 7 more (alcohols, oxides of nitrogen and C2H2), which are too few to judge, the two are off by 12.5% and 20.6%, or 16.1% and 19.5% with a rough value for SiMe4.", "The rates, and the cross sections away from the peak, aren't checked.", "On 240 measured photoelectron bands up to 20 eV, of 50 small closed-shell molecules with no metal (matched in order), G₀W₀ is off by a mean of 0.24 eV (1.6%) and at most 1.0 eV, which passes the limit of 3% that was set beforehand. On 58 measured first bands of closed shells, many with heavy atoms, G₀W₀ is off by a mean of 0.15 eV (1.3%) and at most 0.5 eV, which passes the limit of 3% that was set beforehand. Radicals' aren't checked.", "On 16 measured polarisabilities (of hydrides, halides, three metallocenes and OsO4), ωB97M-V is off by a mean of 0.31 Å³ (3.6%), which passes the limit of 6% that was set beforehand, as do its trends. It had no case like this one, so this counts as unchecked."], "vertical_ionisation_energy_eV": {"ωB97M-V": 8.85, "PBE0-D3(BJ)": 8.38, "r²SCAN-D4": 8.06, "B2GP-PLYP-D3(BJ)": 8.79}, "Hartree–Fock_orbitals_[binding_eV,kinetic_eV,electrons]": [[9.6, 19.8, 2], [9.8, 20.6, 6, "moved to the ionisation energy"], [10.9, 21.1, 2], [11.7, 20.6, 4], [13.1, 25.9, 4], [13.2, 22.1, 2], [14.5, 22.6, 2], [15.3, 25.8, 2], [15.9, 25.9, 8], [16.5, 23.0, 6], [18.0, 17.8, 2], [23.0, 22.7, 6], [24.2, 24.5, 2], [28.0, 23.7, 6], [28.8, 18.0, 2], [306.4, 436.0, 8]], "BEB_cross_section_Å²": {"10 eV": 0.869, "12 eV": 2.83, "15 eV": 6.56, "20 eV": 13.4, "30 eV": 22.5, "50 eV": 29.1, "70 eV": 29.8, "100 eV": 28.1, "200 eV": 21.3, "500 eV": 12.0, "1000 eV": 7.19}, "its_peak": {"eV": 64, "Å²": 29.9}, "BEB_rate_coefficient_for_Maxwellian_electrons_m³_per_s": {"kT = 2 eV": {"value": 1.4e-15, "with_the_methods'_highest_and_lowest_ionisation_energies": [1.4e-15, 2.1e-15]}, "kT = 3 eV": {"value": 9.3e-15, "with_the_methods'_highest_and_lowest_ionisation_energies": [9.3e-15, 1.2e-14]}, "kT = 5 eV": {"value": 5.1e-14, "with_the_methods'_highest_and_lowest_ionisation_energies": [5.1e-14, 6e-14]}, "kT = 10 eV": {"value": 2.4e-13, "with_the_methods'_highest_and_lowest_ionisation_energies": [2.4e-13, 2.6e-13]}}, "on_G₀W₀'s_levels": {"G₀W₀_levels_[binding_eV,kinetic_eV,electrons,make-up]": [[9.0, 20.0, 2, "94% S 3p"], [9.2, 21.0, 6, "92% S 3p"], [10.3, 21.6, 2, "77% S 3p"], [11.0, 21.4, 4, "56% S 3p"], [12.4, 22.5, 2, "55% S 3p, 22% C 2p"], [12.4, 26.4, 4, "48% S 3p, 35% C 2p"], [13.6, 22.9, 2, "41% S 3p, 34% C 2p"], [14.3, 26.4, 2, "52% C 2p, 31% H 1s"], [14.7, 26.4, 6, "58% C 2p, 33% H 1s"], [15.0, 24.5, 4, "56% C 2p, 31% H 1s"], [15.3, 22.4, 4, "51% C 2p, 26% H 1s"], [16.4, 18.0, 2, "31% S 3p, 24% C 2p"], [20.1, 24.1, 6, "37% S 3s, 20% H 1s"], [21.3, 26.1, 2, "30% C 2s, 22% H 1s"], [24.1, 23.3, 6, "34% S 3s, 33% C 2s"], [24.6, 16.7, 2, "41% S 3s, 22% C 2s"], [280.4, 435.6, 8, "99% C 1s", "DFT's"]], "BEB_cross_section_Å²": {"10 eV": 0.738, "12 eV": 2.95, "15 eV": 7.21, "20 eV": 15.0, "30 eV": 25.3, "50 eV": 32.2, "70 eV": 32.7, "100 eV": 30.7, "200 eV": 23.1, "500 eV": 13.0, "1000 eV": 7.73}, "its_peak": {"eV": 63, "Å²": 32.8}, "BEB_rate_coefficient_for_Maxwellian_electrons_m³_per_s": {"kT = 2 eV": 1.4e-15, "kT = 3 eV": 1e-14, "kT = 5 eV": 5.7e-14, "kT = 10 eV": 2.6e-13}, "agreement": "Its first level, at 8.98 eV, is 2% above ωB97M-V's vertical ionisation energy. Its peak is 10% above that on Hartree–Fock's levels, and its rate at kT = 3 eV is 8% above theirs."}, "in_ωB97M-V": {"dipole_moment_D": 0.0, "mean_polarisability_Å³": 24.9}, "atoms_in_ωB97X-D3(BJ)_Å": "Ge 0.000 0.000 0.000; C -1.885 -0.977 2.162; S -0.122 -1.227 1.817; H -2.116 -1.538 3.077; H -2.104 0.087 2.323; H -2.502 -1.356 1.336; C 2.002 0.897 -2.090; S 2.097 -0.170 -0.627; H 1.281 0.499 -2.817; H 1.712 1.919 -1.809; H 3.003 0.913 -2.541; C -0.765 -2.384 -1.706; S -1.387 -0.687 -1.557; H -0.868 -2.922 -0.755; H -1.373 -2.882 -2.474; H 0.288 -2.387 -2.017; C 0.650 2.464 1.638; S -0.586 2.084 0.367; H 1.667 2.356 1.238; H 0.487 3.506 1.943; H 0.528 1.806 2.509", "run_times": ["ωB97X-D3(BJ) relaxations of a neutral species, with its vibrations, and its single points in four functionals and with spin–orbit coupling, and its ions at that structure, its Hartree–Fock orbitals and its dipole in small fields, in PySCF (21 atoms): 1,474 s on 8 vCPUs (AMD EPYC).", "ωB97X-D3(BJ) single points of a neutral and its cation, with the neutral's Hartree–Fock orbitals and G0W0 levels, in PySCF (21 atoms): 440 s on 8 vCPUs (AMD EPYC)."]}